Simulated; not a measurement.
{"property": "formation energy and charge levels of a defect in a 2D semiconductor or insulator", "host": "monolayer MoS₂ (2H)", "formula": "MoS2", "defect": "an adatom of Mn", "symbol": "Mn_ad", "series": ["Adatoms on monolayer MoS₂, with what is put in changing", "Monolayers with Mn as an adatom, with the host changing"], "method": "Plane-wave PAW DFT in our DFT code, on a free-standing monolayer that repeats only in its plane, with no symmetry and no vibrations. r²SCAN+rVV10 made 139 rough relaxations in a cell of 48 sites at one k-point, from different sites, remade bonds, random moves and net spins, and from the lowest neutral shapes among 120 relaxations in the learned potential PET-MAD and in another. r²SCAN+rVV10 relaxed the lowest few at each charge in the main cell of 108 sites at Γ, and HSE06, which has no dispersion here, relaxed the lowest few of those, and each charge's shape at the next. r²SCAN+rVV10 also tried HSE06's lowest. rev-vdW-DF2 relaxed only r²SCAN+rVV10's lowest, or failing that HSE06's. Each of these three functionals has its own lattice, which is held. Forces were brought under 0.025 eV/Å. The charges from −2 to +2 were tried. The screened hybrid is a single point on HSE06's structure. It is r²SCAN with a share of exact exchange that follows the sheet's calculated screening, from 6% at short range to 100% at long range. Spin–orbit coupling is only in the values that name it, which are single points with any moment along the normal. Each listed charge's lowest state in the main cell was tested by our DFT code's search for lower electronic states. A charged cell is corrected to a lone defect by our own form of the dielectric-slab correction (after Komsa and others, Phys. Rev. X 4, 031044), with r²SCAN+rVV10's static polarisabilities and the far atoms' potentials.", "lab_check_and_known_error": "This kind missed its lab check for levels, sites and ionisation energies, and passed it for the type of doping. The levels were measured by tunnelling in Mo and W dichalcogenides on substrates, while these sheets are free, and are themselves uncertain by 0.1 to 0.35 eV. With spin–orbit shifts added, HSE06's one-electron levels missed 21 measured depths by 0.30 eV on average (14% of the gap, against a mark of 10%), mostly by being shallower, and ordered 87% of clearly different pairs rightly. Its charge transition levels missed 12 by 0.29 eV (15%), the screened hybrid's by 0.27 (14%), and both ordered only 55% rightly. HSE06 had the measured type of doping in 24 of 26 cases, and the site, shape or spin in 10 of 14, some of them measured on thicker crystals, and two hosts' ionisation energies missed by 3% on average. Before doubtful measurements were set aside those were 25 of 29, 10 of 15 and, for three hosts, 6%. No formation energy was checked against a measurement. In r²SCAN+rVV10, and mostly in Mo and W dichalcogenides, a cell about twice as large moved formation energies and levels by 0.02 eV on average (under 1% of the mean energy or gap), though a shallow carrier's can move by 0.2. In that functional VASP repeated 49 formation energies to 0.02 eV on average (0.7% of their mean size), and 99 levels to under 0.01 eV (0.3% of the gap). In 59 cases from across this kind, a search with three times the starts found an HSE06 state that was over 0.1 eV lower (4% of a typical gap) at 10 of 195 charges, by up to 0.85 eV, though at none in a Mo or W dichalcogenide.", "definitions": "A defect counts as named while its guests stay near their sites and no other atom leaves its own by most of a bond. Other defects of the same atoms, such as swaps, weren't searched in full. Charge transition levels are thermodynamic, between the lowest shapes and spins found at each charge, and include the weakly screened energy of charging a sheet in vacuum. Of the band gaps, only the screened hybrid's and G₀W₀'s have that energy too, so a level just beyond another method's edge (a negative depth) can be inside a free sheet's gap. The screened hybrid's depths can be a few tenths of an eV too large, as its gap is mostly wider than G₀W₀'s and lacks spin–orbit coupling. A substrate or a dielectric would narrow the gap, and make donors and acceptors shallower. A carrier spreads over the cell if its mean weight on the outer half of the atoms is over 60% of that on all. A charge that is only such a carrier isn't counted, and a method that doesn't hold a charge has no value for its levels. A defect that is positive at mid-gap acts as a donor, and one that is negative as an acceptor, while a neutral one may still be a deep trap. There two charges are given where a level lies within 0.1 eV, and a neutral defect's spread carrier counts as given up. The screening length is 2π times the in-plane polarisability. One-electron levels are Kohn–Sham eigenvalues above that method's valence band, aligned by the far atoms with no charge correction. They're among the ten bands on either side of the last filled one, less those that spread over the cell. Without spin or spin–orbit coupling each holds two electrons. HSE06's solid reservoirs have r²SCAN+rVV10's cells, which are scaled to its own minimum unless they hold layers, chains or molecules. In a limit that is rich in one of the host's elements, the monolayer sets the other's, and no further compound is considered. A method in which the monolayer is unstable against its elements has no such limits. Heights count from the bent sheet, and nearest atoms are in Å from the defect's middle, with z along the normal. Moments are Hirshfeld's. A small v is a vacancy.", "notes": ["The functionals differ over magnetic metals, and HSE06 suits them least, so formation energies from metallic Mn are less sure, though the levels don't rest on that. In HSE06, r²SCAN+rVV10 and rev-vdW-DF2 that metal has 4.0, 2.8 and 0.5 μB, and a cohesion of 2.3, 3.3 and 4.0 eV an atom.", "Mn_ad(0) has opposed moments in HSE06, which favours them, so it may be a broken-symmetry stand-in for the true spin state. Its largest moment is 5.5 μB there, and 5.3 in r²SCAN+rVV10.", "Mn_ad(0) ended with other moments in rev-vdW-DF2 than it started with.", "In HSE06 the level to the charge -1 lies well inside the conduction band, and isn't listed.", "At the charge -2, HSE06 didn't hold a further electron at the defect.", "In the screened hybrid the charge +2 is stable over less than 0.15 eV, which is within the method's error."], "host_values": {"lattice_constants_Å": {"HSE06": [3.15], "r²SCAN+rVV10": [3.172], "rev-vdW-DF2": [3.17]}, "bonds_in_HSE06_Å": {"Mo–S": [2.39]}, "band_gap_eV": {"HSE06": 2.22, "screened hybrid": 2.75, "r²SCAN+rVV10": 1.77, "rev-vdW-DF2": 1.73, "r²SCAN+rVV10 with spin–orbit coupling": 1.73, "G₀W₀ from r²SCAN, on HSE06's structure": 2.49}, "valence_band_from_the_vacuum_eV": {"HSE06": -6.38, "screened hybrid": -6.66, "r²SCAN+rVV10": -6.16, "rev-vdW-DF2": -6.16, "r²SCAN+rVV10 with spin–orbit coupling": -6.12}, "static_screening_length_in_r²SCAN+rVV10_Å": 42.2, "formation_energy_eV_per_formula_unit": {"HSE06": -2.92, "r²SCAN+rVV10": -2.78, "rev-vdW-DF2": -2.68}}, "formation_energy_when_neutral_eV": {"from α-Mn": {"HSE06": 1.82, "r²SCAN+rVV10": 2.19, "rev-vdW-DF2": 3.02}}, "energy_released_as_the_free_neutral_atom_joins_the_sheet_eV": {"HSE06": 0.43, "r²SCAN+rVV10": 1.14, "rev-vdW-DF2": 0.99}, "charge_with_the_Fermi_level_at_mid_gap": {"HSE06": "+1", "screened hybrid": "+1", "r²SCAN+rVV10": "+1", "rev-vdW-DF2": "+1"}, "charges_stable_within_the_gap": {"HSE06": [1, 0], "screened hybrid": [2, 1, 0]}, "charge_transition_levels": [{"transition": "(+2/+1)", "from_the_vacuum_eV": {"HSE06": -6.56, "screened hybrid": -6.62, "r²SCAN+rVV10": -6.57, "rev-vdW-DF2": -6.43, "r²SCAN+rVV10 with spin–orbit coupling": -6.56}, "above_the_valence_band_eV": {"HSE06": -0.18, "screened hybrid": 0.04, "r²SCAN+rVV10": -0.41, "rev-vdW-DF2": -0.27, "r²SCAN+rVV10 with spin–orbit coupling": -0.44}, "below_the_conduction_band_eV": {"HSE06": 2.41, "screened hybrid": 2.72, "r²SCAN+rVV10": 2.17, "rev-vdW-DF2": 2.0, "r²SCAN+rVV10 with spin–orbit coupling": 2.17}}, {"transition": "(+1/0)", "from_the_vacuum_eV": {"HSE06": -4.72, "screened hybrid": -4.72, "r²SCAN+rVV10": -4.84, "rev-vdW-DF2": -5.14, "r²SCAN+rVV10 with spin–orbit coupling": -4.84}, "above_the_valence_band_eV": {"HSE06": 1.65, "screened hybrid": 1.94, "r²SCAN+rVV10": 1.32, "rev-vdW-DF2": 1.02, "r²SCAN+rVV10 with spin–orbit coupling": 1.28}, "below_the_conduction_band_eV": {"HSE06": 0.57, "screened hybrid": 0.82, "r²SCAN+rVV10": 0.45, "rev-vdW-DF2": 0.71, "r²SCAN+rVV10 with spin–orbit coupling": 0.45}}], "agreement_of_the_methods": "HSE06, r²SCAN+rVV10 and rev-vdW-DF2 agree on the sign of the formation energy from the elements, and span 1.20 eV, or 40% of the largest. HSE06, screened hybrid, r²SCAN+rVV10 and rev-vdW-DF2 agree on its charge at mid-gap. From the vacuum, the 4 functionals' (+2/+1) levels span 0.19 eV, or 9% of HSE06's gap. From the vacuum, the 4 functionals' (+1/0) levels span 0.42 eV, or 19% of HSE06's gap.", "states": [{"charge": 2, "method": "HSE06", "net_spin_μB": 5, "structure": "One Mn lies 1.50 Å beyond the sheet's outer plane of atoms, in line with a site of Mo along the normal, with 3 S at 2.39 Å and 1 Mo at 3.03 Å.", "largest_moments_μB": ["Mn 4.65", "Mo 0.06", "S 0.06", "S 0.06", "S 0.06"], "Bader_charges_e": ["Mn +1.30"], "one_electron_levels_in_the_gap_eV": {"HSE06": ["1.25: up, empty, 50% on Mn, 26% on S, 24% on Mo", "1.79: down, empty, 42% on Mo, 33% on S, 25% on Mn", "1.89 (×2): down, empty, 50% on Mn, 26% on Mo, 24% on S", "1.95 (×2): down, empty, 37% on Mo, 36% on Mn, 27% on S"], "r²SCAN+rVV10 with spin–orbit coupling": ["0.86: empty", "1.01: empty", "1.06: empty", "1.19 (×3): empty", "1.59: empty"]}, "charge_correction_eV": 3.51, "nearest_atoms": ["Mn 0.00 0.00 3.10", "S 0.00 1.88 1.61", "S 1.63 -0.94 1.61", "S -1.63 -0.94 1.61", "Mo 0.00 0.00 0.07"], "next_states_found": [{"higher_by_eV": {"HSE06": 0.16}, "net_spin_μB": 5, "structure": "One Mn lies 1.49 Å beyond the sheet's outer plane of atoms, in a hollow, with 3 S at 2.38 Å."}]}, {"charge": 1, "method": "HSE06", "net_spin_μB": 6, "structure": "One Mn lies 1.85 Å beyond the sheet's outer plane of atoms, in line with a site of Mo along the normal, with 3 S at 2.61 Å and 1 Mo at 3.38 Å.", "largest_moments_μB": ["Mn 5.48", "S 0.07", "S 0.07", "S 0.07"], "Bader_charges_e": ["Mn +0.87"], "one_electron_levels_in_the_gap_eV": {"HSE06": ["0.75: up, filled, 58% on Mn, 23% on S, 18% on Mo", "2.15: down, empty, 76% on Mo, 21% on S"], "r²SCAN+rVV10 with spin–orbit coupling": ["0.67: filled"]}, "charge_correction_eV": 0.89, "nearest_atoms": ["Mn 0.00 0.00 3.43", "S 1.60 -0.93 1.59", "S -1.60 -0.93 1.59", "S 0.00 1.85 1.59", "Mo 0.00 0.00 0.05"], "next_states_found": [{"higher_by_eV": {"HSE06": 0.13}, "net_spin_μB": 6, "structure": "One Mn lies 1.92 Å beyond the sheet's outer plane of atoms, in a hollow, with 3 S at 2.65 Å."}]}, {"charge": 0, "method": "HSE06", "net_spin_μB": 5, "structure": "One Mn lies 1.83 Å beyond the sheet's outer plane of atoms, in line with a site of Mo along the normal, with 3 S at 2.60 Å and 1 Mo at 3.36 Å.", "largest_moments_μB": ["Mn 5.45", "Mo -0.37", "S 0.05"], "Bader_charges_e": ["Mn +0.77"], "one_electron_levels_in_the_gap_eV": {"HSE06": ["0.87: up, filled, 63% on Mn, 22% on S, 16% on Mo", "1.83: down, filled, 67% on Mo, 27% on S, 6% on Mn"], "r²SCAN+rVV10 with spin–orbit coupling": ["0.75: filled", "1.59: filled"]}, "nearest_atoms": ["Mn 0.00 0.00 3.41", "S 1.61 -0.93 1.59", "S -1.61 -0.93 1.59", "S 0.00 1.86 1.59", "Mo 0.00 0.00 0.05"], "next_states_found": [{"higher_by_eV": {"HSE06": 0.13}, "net_spin_μB": 5, "structure": "One Mn lies 2.06 Å beyond the sheet's outer plane of atoms, in a hollow, with 3 S at 2.72 Å."}, {"higher_by_eV": {"HSE06": 0.52}, "net_spin_μB": 3, "structure": "One Mn lies 1.24 Å beyond the sheet's outer plane of atoms, in line with a site of Mo along the normal, with 3 S at 2.26, 2.29 and 2.33 Å and 1 Mo at 2.76 Å. Its moments are opposed (a broken-symmetry state), so this isn't a true gap between multiplets."}]}], "lowest_neutral_shapes_of_the_search": [{"method": "r²SCAN+rVV10, roughly, in the small cell", "above_the_lowest_eV": 0.0, "net_spin_μB": 5, "structure": "One Mn lies 1.65 Å beyond the sheet's outer plane of atoms, in line with a site of Mo along the normal, with 3 S at 2.48 Å and 1 Mo at 3.17 Å."}, {"method": "r²SCAN+rVV10, roughly, in the small cell", "above_the_lowest_eV": 0.13, "net_spin_μB": 5, "structure": "One Mn lies 1.81 Å beyond the sheet's outer plane of atoms, in a hollow, with 3 S at 2.51 and 2.57 (×2) Å."}, {"method": "r²SCAN+rVV10, roughly, in the small cell", "above_the_lowest_eV": 0.15, "net_spin_μB": 3, "structure": "One Mn lies 1.00 Å beyond the sheet's outer plane of atoms, in a hollow, with 3 S at 2.16 Å and 3 Mo at 3.13 Å."}, {"method": "r²SCAN+rVV10, roughly, in the small cell", "above_the_lowest_eV": 0.17, "net_spin_μB": 3, "structure": "One Mn lies 1.13 Å beyond the sheet's outer plane of atoms, in line with a site of Mo along the normal, with 3 S at 2.23 (×2) and 2.24 Å and 1 Mo at 2.64 Å."}], "run_times": ["r²SCAN+rVV10 single point in our DFT code (48 atoms): 16 s on 4 vCPUs (AMD EPYC).", "r²SCAN+rVV10 rough relaxations of the search, up to eight in turn, in our DFT code, 22 runs (49 atoms): 139 to 4,800 s each on 4 vCPUs (AMD EPYC 9755).", "relaxations with a learned potential, and not DFT (49 atoms): 2 s on one shared H100.", "relaxations with the learned potential PET-MAD, and not DFT (49 atoms): 109 s on 16 vCPUs (AMD EPYC).", "r²SCAN+rVV10 single point in our DFT code, 6 runs (108 to 109 atoms): 25 to 125 s each on 16 vCPUs (AMD EPYC, AMD EPYC 9755, Intel Xeon 6975P-C).", "r²SCAN+rVV10 relaxation in our DFT code, 17 runs (109 atoms): 103 to 360 s each on 16 vCPUs (AMD EPYC 9755, Intel Xeon 6975P-C, Intel Xeon Platinum 8488C).", "HSE06 single point in our DFT code (108 atoms): 13 s on one H200.", "HSE06 relaxation in our DFT code, 15 runs (109 atoms): 13 to 50 s each on one H100.", "HSE06 search for a lower electronic state in our DFT code, 4 runs (109 atoms): 39 to 61 s each on one H100.", "r²SCAN+rVV10 search for a lower electronic state in our DFT code, 4 runs (109 atoms): 254 to 618 s each on 16 vCPUs (AMD EPYC 9755, Intel Xeon 6975P-C).", "screened hybrid single point in our DFT code (108 atoms): 22 s on one H200.", "screened hybrid single point with a search for a lower electronic state in our DFT code, 4 runs (109 atoms): 56 to 88 s each on one H100.", "rev-vdW-DF2 single point in our DFT code (108 atoms): 21 s on 16 vCPUs (AMD EPYC).", "rev-vdW-DF2 relaxation with a search for a lower electronic state in our DFT code, 4 runs (109 atoms): 173 to 330 s each on 16 vCPUs (AMD EPYC 9755, Intel Xeon 6975P-C).", "r²SCAN+rVV10 spin–orbit single point in our DFT code (108 atoms): 10 s on one H200.", "r²SCAN+rVV10 spin–orbit single point with a search for a lower electronic state in our DFT code, 4 runs (109 atoms): 29 to 33 s each on one H100."]}